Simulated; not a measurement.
{"title": "SiCl₂(g) + Cl* → SiCl₃*, at a surface Si atom that is rebonded to a step on Cl-covered Si(001)-2×1 with rebonded SB steps", "sort": "insertion in a surface bond", "process": "epitaxy on Si from the vapour, or its doping, pretreatment or contamination", "equation": "SiCl₂(g) + Cl* → SiCl₃*", "surface": "Cl-covered Si(001)-2×1 with rebonded SB steps: a strip of the top layer, three dimers long, that repeats every eight surface spacings. The steps cross its dimer rows, and the lower terrace's first atoms are bonded to their edges. Each dangling bond bears Cl. The site is a surface Si atom that is rebonded to a step. In the equation, * marks a group on the surface.", "molecules": ["dichlorosilylene"], "series": [{"series": "insertion in a surface bond, as the face changes (reaction: SiCl₂(g) + Cl* → SiCl₃*; crystal: Si; cover of the other sites: Cl)", "what_changes": "the face", "here": "(001)-2×1 with rebonded SB steps, at a surface Si atom that is rebonded to a step"}, {"series": "insertion in a surface bond, as the reaction changes (crystal: Si; face: (001)-2×1 with rebonded SB steps; cover of the other sites: Cl; at a surface Si atom that is rebonded to a step)", "what_changes": "the reaction", "here": "SiCl₂(g) + Cl* → SiCl₃*"}], "method": {"slab": "The slab has 7 atomic layers, and was built at the bulk's r²SCAN+rVV10 lattice constants. Its lowest two layers are held, as is the underside's ending of H. The top's reconstruction and cover were chosen, and weren't tested against others. For this record DFT relaxed all but the 128 held atoms of the slab's 296 (Si₂₀₄H₆₄Cl₂₈), in a periodic cell of 15.37 by 30.75 Å at 90° (4.73 nm²) that is 25 Å high.", "dft": "Plane-wave PAW DFT in our DFT code, with a cutoff of 510 eV (around which the plane waves fade out), the single k-point (0.25, 0.25), Gaussian smearing of 0.02 eV and a dipole correction. Each gas is one molecule in a box, at the same cutoff. Structures were converged on r²SCAN+rVV10's own forces, to 0.03 eV/Å unless a doubt says otherwise, by our optimiser, in which a learned potential only chooses the next point. Each energy is then a single point with a search for lower electronic states, magnetic ones included. The values in HSE06-D3(BJ), rev-vdW-DF2 and RPBE are such single points on r²SCAN+rVV10's structures, and not those methods' own minima or saddles. RPBE has no dispersion term, so can put a state that dispersion binds, as it does a large adsorbed molecule, far too high.", "search": "Paths were searched with the potential PET-MAD (PET-MAD-S 1.6, learned from r²SCAN without spin), with D3(BJ) added. From 1 choice of reacting atoms it relaxed 96 poses with the bonds half made, tried to climb from 2 of them to saddles, and drove the bonds from 10 other starts, and found 3 paths, repeats included. One of the lowest paths was then tried in DFT. Each saddle has a negative curvature in DFT, and was followed down on both sides. A lower path, or another reaction altogether, may exist. Any barrier between the gas and the path's start wasn't searched for in DFT.", "clusters": "A value “on a cluster” is the slab's in HSE06-D3(BJ), plus the named method's less HSE06-D3(BJ)'s on H14Cl4Si11, which is cut from each structure around the reacting atoms, with H on its 14 cut bonds. A gas is its own cluster. Those runs are our DFT code's, all-electron and scalar-relativistic, with the functionals in x2c-TZVPPall with added diffuse functions, and with no counterpoise correction. Whatever the cluster leaves out, such as most of a molecule's binding by dispersion, stays the hybrid's. As a test of the cut, the change from r²SCAN+rVV10 to HSE06-D3(BJ) in the barrier differs by 0.04 eV between cluster and slab, or 5% of that value.", "zero_point_terms": "They are harmonic, from the vibrations of 8 atoms at and around the reacting bonds, with all the others held. Each is for r²SCAN+rVV10's own states, and needn't suit a method whose value is between others.", "warnings": "The optimiser's points go through the program's interface for dynamics, which can warn of a trajectory's energy whenever the search jumps to an unrelated structure. A real change of electronic state at a given structure shows against its single point, and is then listed as a doubt."}, "known_errors": ["This sort of step hasn't been checked against measurements. Where 17 of our saddles' energies from the gas were set against experiments, mostly for small molecules on silicon and metals, r²SCAN+rVV10 was off by 0.38 eV on average (70% of their mean size), and too low in 16. On the same structures the error was 0.30 eV (55%) in rev-vdW-DF2, 0.28 eV (51%) in RPBE.", "In 94 random steps of this kind, a second search with two to four times the tries found a path more than 0.1 eV lower, or one with no barrier, in 6, where barriers averaged 1.0 eV. Six slower ones hadn't ended, and neither search can find a mechanism that wasn't among its routes.", "On our structures, mostly of non-metals, VASP's single points repeated 133 of r²SCAN+rVV10's barriers to 0.008 eV on average (1% of their mean size), and 159 reaction energies to 0.012 eV (1%). A finer k-mesh moved such values by under 0.01 eV on average (under 1%), and by 0.17 eV at most.", "Energies are electronic ones, extrapolated to no smearing, with no zero-point, thermal or entropy terms and no spin–orbit coupling. They hold for this slab and coverage, and the slab's size wasn't varied for this case."], "reacting_bonds": {"site_and_mechanism": "the Si atom enters the Si–Cl bond", "bonds_to_form": ["Si297–Si23", "Si297–Cl295"], "bonds_to_break": ["Si23–Cl295"]}, "outcome": "One saddle was found on the path.", "values": [{"quantity": "barrier", "definition": "The energy of the saddle less that of the path's start.", "eV": {"r²SCAN+rVV10": 0.66, "HSE06-D3(BJ)": 0.73, "rev-vdW-DF2": 0.59, "RPBE": 0.49, "ωB97M-V on a cluster": 0.67}, "agreement": "The slab's 3 methods with dispersion span 0.14 eV, or 21% of r²SCAN+rVV10's value.", "zero_point_term_to_add_eV": {"r²SCAN+rVV10": -0.02}}, {"quantity": "saddle's energy from the gas", "definition": "The energy of the saddle less that of the reactants apart. It's negative where the saddle lies below the gas's level.", "eV": {"r²SCAN+rVV10": -0.11, "HSE06-D3(BJ)": -0.17, "rev-vdW-DF2": -0.01, "RPBE": 0.87, "ωB97M-V on a cluster": 0.1}, "agreement": "The slab's 3 methods with dispersion agree on the sign, and span 0.16 eV, or 145% of r²SCAN+rVV10's value. RPBE, without dispersion, has the opposite sign to r²SCAN+rVV10. ωB97M-V on a cluster has the opposite sign to r²SCAN+rVV10.", "zero_point_term_to_add_eV": {"r²SCAN+rVV10": 0.02}}, {"quantity": "reverse barrier", "definition": "The energy of the saddle less that of the path's end.", "eV": {"r²SCAN+rVV10": 1.96, "HSE06-D3(BJ)": 1.98, "rev-vdW-DF2": 1.7, "RPBE": 1.66, "ωB97M-V on a cluster": 1.98}, "agreement": "The slab's 3 methods with dispersion span 0.28 eV, or 14% of r²SCAN+rVV10's value.", "zero_point_term_to_add_eV": {"r²SCAN+rVV10": -0.04}}, {"quantity": "largest rise", "definition": "Each method's own largest rise from one state to a later one, between the reactants and the products, among the states that it calculated. In r²SCAN+rVV10 it's from the path's start to the saddle.", "eV": {"r²SCAN+rVV10": 0.66, "HSE06-D3(BJ)": 0.73, "rev-vdW-DF2": 0.59, "RPBE": 0.87, "ωB97M-V on a cluster": 0.67}, "agreement": "The slab's 3 methods with dispersion span 0.14 eV, or 21% of r²SCAN+rVV10's value.", "zero_point_term_to_add_eV": {"r²SCAN+rVV10": -0.02}}, {"quantity": "adsorption energy", "definition": "The energy of the path's start less that of the reactants apart. It's negative where the gas binds, before it reacts. Only places near the reacting sites were searched.", "eV": {"r²SCAN+rVV10": -0.76, "HSE06-D3(BJ)": -0.9, "rev-vdW-DF2": -0.61, "RPBE": 0.38, "ωB97M-V on a cluster": -0.56}, "agreement": "The slab's 3 methods with dispersion agree on the sign, and span 0.29 eV, or 38% of r²SCAN+rVV10's value. RPBE, without dispersion, has the opposite sign to r²SCAN+rVV10.", "zero_point_term_to_add_eV": {"r²SCAN+rVV10": 0.04}}, {"quantity": "reaction energy", "definition": "The energy of the path's end less that of the reactants apart. It's negative where the step releases energy. The product is the minimum in which this path ends, and may not be the lowest.", "eV": {"r²SCAN+rVV10": -2.06, "HSE06-D3(BJ)": -2.15, "rev-vdW-DF2": -1.71, "RPBE": -0.79, "ωB97M-V on a cluster": -1.87}, "agreement": "The slab's 3 methods with dispersion agree on the sign, and span 0.44 eV, or 21% of r²SCAN+rVV10's value. RPBE, without dispersion, has the same sign as r²SCAN+rVV10.", "zero_point_term_to_add_eV": {"r²SCAN+rVV10": 0.06}}], "rate_constants": {"about": "log₁₀ of rates in s⁻¹ over one saddle at one site, by harmonic transition-state theory. Each takes its method's energies, and r²SCAN+rVV10's quantum vibrations of the atoms that the zero-point terms cover, with those under 50 cm⁻¹ raised to that. The spread is that of the methods with dispersion. It isn't the whole error, since tunnelling, other paths, anharmonic motion and the other atoms' entropy are left out. None is given where a barrier is too low for the theory, or from a molecule that the method binds by under 3kT. They haven't been checked against measurements, and aren't rates of growth or etching.", "tables": [{"of": "From the gas over the saddle. It's for a free site and an ideal gas at 1 Torr, and holds while adsorbed molecules mostly desorb again. None is given where they would mostly fill the site.", "rates": [{"celsius": 400, "log10_per_second": {"r²SCAN+rVV10": 1.1, "HSE06-D3(BJ)": 1.6, "rev-vdW-DF2": 0.4, "RPBE": -6.2, "ωB97M-V on a cluster": -0.4}, "spread_in_decades": 2.0}, {"celsius": 600, "log10_per_second": {"r²SCAN+rVV10": 1.2, "HSE06-D3(BJ)": 1.5, "rev-vdW-DF2": 0.6, "RPBE": -4.5, "ωB97M-V on a cluster": 0.0}, "spread_in_decades": 1.5}, {"celsius": 800, "log10_per_second": {"r²SCAN+rVV10": 1.2, "HSE06-D3(BJ)": 1.5, "rev-vdW-DF2": 0.8, "RPBE": -3.4, "ωB97M-V on a cluster": 0.2}, "spread_in_decades": 1.3}, {"celsius": 1000, "log10_per_second": {"r²SCAN+rVV10": 1.3, "HSE06-D3(BJ)": 1.6, "rev-vdW-DF2": 0.9, "RPBE": -2.6, "ωB97M-V on a cluster": 0.5}, "spread_in_decades": 1.1}]}, {"of": "From the path's start over the saddle. The molecule can desorb instead, so this doesn't rank gases by how readily they react.", "rates": [{"celsius": 400, "log10_per_second": {"r²SCAN+rVV10": 8.0, "HSE06-D3(BJ)": 7.4, "rev-vdW-DF2": 8.5, "RPBE": null, "ωB97M-V on a cluster": 7.9}, "spread_in_decades": 1.1}, {"celsius": 600, "log10_per_second": {"r²SCAN+rVV10": 9.1, "HSE06-D3(BJ)": 8.7, "rev-vdW-DF2": 9.5, "RPBE": null, "ωB97M-V on a cluster": 9.1}, "spread_in_decades": 0.8}, {"celsius": 800, "log10_per_second": {"r²SCAN+rVV10": 9.8, "HSE06-D3(BJ)": 9.5, "rev-vdW-DF2": 10.1, "RPBE": null, "ωB97M-V on a cluster": 9.8}, "spread_in_decades": 0.6}, {"celsius": 1000, "log10_per_second": {"r²SCAN+rVV10": 10.3, "HSE06-D3(BJ)": 10.0, "rev-vdW-DF2": 10.6, "RPBE": null, "ωB97M-V on a cluster": 10.3}, "spread_in_decades": 0.6}]}, {"of": "Backwards from the path's end over the saddle.", "rates": [{"celsius": 400, "log10_per_second": {"r²SCAN+rVV10": -1.2, "HSE06-D3(BJ)": -1.4, "rev-vdW-DF2": 0.7, "RPBE": 1.0, "ωB97M-V on a cluster": -1.3}, "spread_in_decades": 2.1}, {"celsius": 600, "log10_per_second": {"r²SCAN+rVV10": 2.1, "HSE06-D3(BJ)": 2.0, "rev-vdW-DF2": 3.6, "RPBE": 3.8, "ωB97M-V on a cluster": 2.0}, "spread_in_decades": 1.6}, {"celsius": 800, "log10_per_second": {"r²SCAN+rVV10": 4.2, "HSE06-D3(BJ)": 4.1, "rev-vdW-DF2": 5.4, "RPBE": 5.6, "ωB97M-V on a cluster": 4.2}, "spread_in_decades": 1.3}, {"celsius": 1000, "log10_per_second": {"r²SCAN+rVV10": 5.7, "HSE06-D3(BJ)": 5.6, "rev-vdW-DF2": 6.7, "RPBE": 6.8, "ωB97M-V on a cluster": 5.6}, "spread_in_decades": 1.1}]}]}, "states": {"about": "All of these are r²SCAN+rVV10's, unless a key names another method. An atom's number is its place in the cell, and a bonded neighbour is any atom within about 1.3 times the sum of the covalent radii, which at a saddle can be a mere contact. Energies count from the surface before the step, with any arriving gas far away. An imaginary wavenumber is from DFT's curvature along a direction that the optimiser's model gave, so its size is a lower limit. Bader's charges are left out where their basins were doubtful, and on a slab with covalent bonds between like atoms, where their signs can mislead. Löwdin's are on another scale, and are too positive by the electrons that their orbitals miss, as their mean shows. A slab's gap and edges are those of the whole thin slab at its k-points, surface states and underside included, so they aren't the material's own. Those points omit Γ, so they can overstate even the slab's gap, and serve only to compare states. Where a molecule has no bound empty level, its LUMO is a state of its box. The dipole is the whole cell's, and is positive where its positive end is on top.", "in_order": [{"state": "the surface before the step", "is": "a minimum", "lengths_Å": {"Si23–Cl295": 2.06}, "bonded_neighbours_Å": {"Si23": "Cl295 2.06, Si55 2.39, Si54 2.40, Si27 2.51", "Cl295": "Si23 2.06"}, "loewdin_charges_e": {"Si23": 0.4, "Cl295": -0.2, "mean of all atoms": 0.04}, "gap_eV": {"r²SCAN+rVV10": 1.31, "HSE06-D3(BJ)": 1.76}, "band_edges_from_the_vacuum_eV": {"r²SCAN+rVV10": {"highest_filled": -6.2, "lowest_empty": -4.89}, "HSE06-D3(BJ)": {"highest_filled": -6.53, "lowest_empty": -4.76}}, "dipole_e_Å": -2.15}, {"state": "the arriving gas", "is": "a molecule of SiCl₂", "bonded_neighbours_Å": {"Si297": "Cl298 2.08, Cl299 2.08"}, "loewdin_charges_e": {"Si297": 0.6, "mean of all atoms": 0.06}, "homo_lumo_gap_eV": {"r²SCAN+rVV10": 3.3, "HSE06-D3(BJ)": 4.12}}, {"state": "the path's start", "is": "a minimum", "energy_eV": -0.76, "lengths_Å": {"Si297–Si23": 3.36, "Si297–Cl295": 2.55, "Si23–Cl295": 2.15}, "bonded_neighbours_Å": {"Si23": "Cl295 2.15, Si55 2.35, Si54 2.35, Si27 2.54", "Cl295": "Si23 2.15, Si297 2.55", "Si297": "Cl298 2.06, Cl299 2.06, Cl295 2.55, Cl271 2.60, Si27 2.61"}, "loewdin_charges_e": {"Si23": 0.27, "Cl295": -0.11, "Si297": 0.69, "mean of all atoms": 0.04}, "gap_eV": {"r²SCAN+rVV10": 0.99, "HSE06-D3(BJ)": 1.37}, "dipole_e_Å": -2.04, "other_bonds_since_the_reactants": "Si27–Si297 and Cl271–Si297 formed"}, {"state": "the saddle", "is": "a saddle", "energy_eV": -0.11, "lengths_Å": {"Si297–Si23": 2.63, "Si297–Cl295": 2.35, "Si23–Cl295": 2.33}, "angles_deg": {"Cl295–Si23–Si297": 56, "Si23–Cl295–Si297": 69}, "imaginary_wavenumber_per_cm": 151, "bonded_neighbours_Å": {"Si23": "Cl295 2.33, Si54 2.39, Si55 2.42, Si27 2.53", "Cl295": "Si23 2.33, Si297 2.35", "Si297": "Cl298 2.06, Cl299 2.09, Cl295 2.35"}, "loewdin_charges_e": {"Si23": 0.28, "Cl295": -0.14, "Si297": 0.61, "mean of all atoms": 0.04}, "gap_eV": {"r²SCAN+rVV10": 1.25, "HSE06-D3(BJ)": 1.68}, "dipole_e_Å": -2.18}, {"state": "the path's end", "is": "a minimum", "energy_eV": -2.06, "lengths_Å": {"Si297–Si23": 2.34, "Si297–Cl295": 2.03, "Si23–Cl295": 3.76}, "bonded_neighbours_Å": {"Si23": "Si297 2.34, Si55 2.40, Si54 2.41, Si27 2.49", "Cl295": "Si297 2.03", "Si297": "Cl295 2.03, Cl298 2.05, Cl299 2.05, Si23 2.34"}, "loewdin_charges_e": {"Si23": 0.01, "Cl295": -0.19, "Si297": 0.92, "mean of all atoms": 0.04}, "gap_eV": {"r²SCAN+rVV10": 1.32, "HSE06-D3(BJ)": 1.77}, "dipole_e_Å": -2.14}]}, "structures": {"about": "Positions in Å of the reacting groups and the atoms that hold them, with the vacuum along +z. The slab is periodic in its plane, so two bonded atoms may be printed a cell apart. The minima and saddles are r²SCAN+rVV10's.", "the path's start": "Si23 7.69 10.58 13.54; Si27 7.72 13.12 13.74; Si54 5.73 9.81 12.49; Si55 9.64 9.78 12.50; Cl271 7.57 15.08 16.71; Cl295 7.56 10.05 15.62; Si297 7.54 12.52 16.28; Cl298 6.15 12.20 17.76; Cl299 9.43 12.36 17.09", "the saddle": "Si23 7.64 10.64 13.76; Si27 7.77 13.16 13.57; Si54 5.73 9.87 12.56; Si55 9.57 9.87 12.53; Cl271 7.64 15.25 16.82; Cl295 8.05 9.07 15.43; Si297 7.09 11.02 16.31; Cl298 6.28 10.29 18.06; Cl299 8.85 11.95 16.94", "the path's end": "Si23 7.71 10.70 13.75; Si27 7.73 13.18 13.54; Si54 5.77 9.88 12.57; Si55 9.60 9.85 12.55; Cl271 7.70 15.21 16.84; Cl295 7.57 9.05 17.12; Si297 7.65 10.79 16.08; Cl298 6.03 11.95 16.56; Cl299 9.28 11.87 16.71"}, "run_times": ["relaxations with the learned potential PET-MAD and D3(BJ) (296 atoms): 41 s on 8 vCPUs (Intel Xeon).", "search for the step's paths with the learned potential PET-MAD and D3(BJ) (299 atoms): 3,272 s on 16 vCPUs (Intel Xeon).", "r²SCAN+rVV10 relaxation in our DFT code, with the learned potential PET-MAD choosing the steps, 2 runs (296 to 299 atoms): 109 to 329 s each on 16 vCPUs (AMD EPYC).", "a run of our DFT code that needed more memory, 7 runs (296 to 299 atoms): 107 to 221 s each on 16 vCPUs (AMD EPYC).", "r²SCAN+rVV10 single point in our DFT code, with a search for lower electronic states, 5 runs (296 to 299 atoms): 164 to 299 s each on 32 vCPUs (AMD EPYC).", "r²SCAN+rVV10 relaxation of a molecule in our DFT code, with the learned potential PET-MAD choosing the steps (3 atoms): 15 s on 8 vCPUs (AMD EPYC).", "r²SCAN+rVV10 single point of a molecule in our DFT code, with a search for lower electronic states (3 atoms): 24 s on 8 vCPUs (AMD EPYC).", "r²SCAN+rVV10 search for saddles and their ends in our DFT code, with the learned potential PET-MAD choosing the steps (299 atoms): 2,255 s on 16 vCPUs (AMD EPYC).", "rev-vdW-DF2 single point of a molecule in our DFT code, with a search for lower electronic states (3 atoms): 11 s on 8 vCPUs (AMD EPYC).", "RPBE single point of a molecule in our DFT code, with a search for lower electronic states (3 atoms): 6 s on 8 vCPUs (AMD EPYC).", "HSE06-D3(BJ) single point of a molecule in our DFT code, with a search for lower electronic states (3 atoms): 16 s on 8 vCPUs (AMD EPYC).", "rev-vdW-DF2 single point in our DFT code, with a search for lower electronic states (296 atoms): 181 s on 32 vCPUs (AMD EPYC).", "RPBE single point in our DFT code, with a search for lower electronic states (296 atoms): 215 s on 16 vCPUs (AMD EPYC).", "HSE06-D3(BJ) single point in our DFT code, with a search for lower electronic states (296 atoms): 49 s on one H200.", "rev-vdW-DF2 single points on 3 structures in our DFT code, with a search for lower electronic states (299 atoms): 555 s on 32 vCPUs (AMD EPYC).", "RPBE single points on 3 structures in our DFT code, with a search for lower electronic states (299 atoms): 910 s on 16 vCPUs (AMD EPYC).", "HSE06-D3(BJ) single points on 3 structures in our DFT code, with a search for lower electronic states (299 atoms): 152 s on one H200.", "r²SCAN+rVV10 force constants by finite differences in our DFT code, 4 runs (296 to 299 atoms): 1,188 to 2,972 s each on 16 vCPUs (AMD EPYC, Intel Xeon).", "r²SCAN+rVV10 force constants by finite differences in our DFT code (3 atoms): 42 s on 8 vCPUs (AMD EPYC).", "single points of a molecule or a capped cluster in HSE06-D3(BJ), ωB97M-V, r²SCAN+rVV10, in a triple-zeta basis, in our DFT code, 5 runs (3 to 29 atoms): 6 to 66 s each on 8 vCPUs (AMD EPYC)."]}